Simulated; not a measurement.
{"formula": "ZnCr2S4", "space_group": "Fd-3m", "property": "relaxed structure and ground state", "method": {"name": "optB88-vdW", "program": "VASP 6.6.1", "in_general": "The crystal is relaxed with density functional theory in VASP, a plane-wave PAW code, using optB88-vdW, a nonlocal van der Waals functional, with spin. DFT starts from a learned potential's guess (PET-MAD or PET-OMat) where that lies near the starting structure, and from the starting structure too where the guess goes far. A few collinear magnetic orders are tried wherever a moment survives, and the relaxation keeps the starting symmetry unless such an order lowers it. All this is at 0 K, for perfectly ordered crystals, without zero-point energy, spin–orbit coupling or a Hubbard U. VASP gives the energies, forces and stresses, and our own optimiser moves the atoms and the cell, with the stress corrected for the finite cutoff.", "caveats": ["This functional's exchange is a GGA's, which makes a magnetic insulator's gap far too narrow, or closes it. In our test rev-vdW-DF2 gave NiCl₂ 1.0 eV, where HSE06 gave 4.2."]}, "notes": ["This functional's exchange is a GGA's, which makes a magnetic insulator's gap far too narrow, or closes it. In our test rev-vdW-DF2 gave NiCl₂ 1.0 eV, where HSE06 gave 4.2."], "values": {"volume_Å3_per_atom": 17.9, "density_g_per_cm3": 3.94, "formation_energy_eV_per_atom": -0.871, "band_gap_eV": 0.84, "least_direct_gap_eV": 0.93, "magnetic_order": "antiferromagnetic", "net_spin_moment_μB_per_formula_unit": 0.0, "largest_atomic_spin_moment_μB": 2.63}, "structure": {"origin_choice": 2, "cell": {"a": 10.008}, "sites": [["Zn", "8a", 0.125, 0.125, 0.125], ["Cr", "16d", 0.5, 0.5, 0.5], ["S", "32e", 0.2599, 0.2599, 0.2599]], "relaxed_in": "optB88-vdW", "starting_structure": "a measured one from the Crystallography Open Database", "before_relaxation": {"space_group": "Fd-3m", "origin_choice": 2, "cell": {"a": 9.974}, "sites": [["Zn", "8a", 0.125, 0.125, 0.125], ["Cr", "16d", 0.5, 0.5, 0.5], ["S", "32e", 0.2596, 0.2596, 0.2596]]}}, "measured": ["Measured at an unlisted temperature: a = 9.974 Å (Wittlinger et al., Physics and Chemistry of Minerals, 1997; COD 9006521). The relaxed volume is 1.0% larger. In the measured cell, the relaxed fractional coordinates put every atom within 0.01 Å of its measured place."], "notes_on_the_results": {"notes": ["Relaxed ZnCr₂S₄: space group Fd-3m, 14 atoms in the primitive cell, 17.90 Å³ per atom, 3.94 g/cm³", "Neighbours: Zn has 4 S at 2.34 Å [ZnS₄ tetrahedron]. Cr has 6 S at 2.41 Å [CrS₆ octahedron, angles 85 to 95°]. S has 1 Zn at 2.34 Å and 3 Cr at 2.41 Å. The shortest Cr–Cr distance is 3.54 Å.", "Formation energy: −0.871 eV per atom, from hcp Zn (space group P6_3/mmc), antiferromagnetic bcc Cr (space group Im-3m) and orthorhombic S₈ (space group Fddd).", "Magnetism: antiferromagnetic, with no net moment. Spins are opposed in 1/3 of the Cr–Cr pairs at 3.54 Å. The spins form (100) layers 2.5 Å apart, two up and two down. The moments within atomic spheres, whose radii are about 0.4 of each atom's shortest bond and so grow with it, are Cr ±2.63; S ±0.06 and 0.00 μB.", "This is the lowest state found from six collinear starts. On the structure relaxed from parallel spins, rougher runs with fewer k-points give the states these energies in meV per Cr, by the share of Cr–Cr pairs that are opposed: this order (1/3 at 3.55 Å and 2/3 at 6.14 Å), −8.1; parallel, 0; 2/3 at 3.55 Å and 1/3 at 6.14 Å, +1.3; half at 3.55 Å and half at 6.14 Å, +9.8. With each relaxed and with the full k-points, this state lies 12.0 meV per Cr below parallel spins. The list leaves out further states, from +13.3 up.", "This order strains the crystal by up to 0.3% and shifts atoms by up to 0.02 Å, which is averaged out in the structure above.", "Band gap (optB88-vdW): 0.84 eV, indirect. The least direct gap is 0.93 eV. That is in the zone of the magnetic cell, which is twice as large as the crystal's primitive cell and folds its bands."]}, "run_times": {"this_calculation": ["VASP, optB88-vdW single point, 8 runs (14 atoms): from 48 s (4×4×4 k-mesh, light settings) to 2.8 min (128 k-points, spin-polarised) on 16 vCPUs, summing to 13 min.", "VASP, optB88-vdW single point, 3 runs (28 atoms, spin-polarised): from 3.4 min to 4.1 min (both of those: 32 k-points, light settings) on 32 vCPUs (Intel Xeon), summing to 11 min.", "The learned potential PET-OMat, finite-difference Hessian to precondition DFT's relaxation, 2 runs: 10 s (28 atoms) and 14 s (14 atoms) on 4 vCPUs (AMD EPYC).", "VASP, optB88-vdW relaxation (14 atoms, 4×4×4 k-mesh, spin-polarised, 3 steps): 6.9 min on 16 vCPUs (AMD EPYC).", "VASP, optB88-vdW relaxation (28 atoms, 36 k-points, spin-polarised, 4 steps): 34 min on 32 vCPUs (AMD EPYC).", "VASP, optB88-vdW single point with band energies (28 atoms, 54 k-points, bands at 67 k-points, spin-polarised): 36 min on 32 vCPUs (AMD EPYC).", "Together these used 49 vCPU-hours."]}}